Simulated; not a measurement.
{"formula": "BaAu", "space_group": "Pnma", "property": "electric field gradients and quadrupole couplings", "method": {"name": "r²SCAN", "program": "dft", "known_error": "These runs use's own PAW data, which differ from the ground state's."}, "notes": ["The gradients are for atoms at rest. Vzz is the tensor's principal value of largest size. A coupling is the size of eQVzz/h, for the isotope's tabulated quadrupole moment Q (Stone, IAEA, INDC(NDS)-0833, 2021).", "Spin–orbit coupling is left out, which can move the gradients at and beside Au. In our tests it moved some heavy elements' by next to nothing, and Bi's in Bi₂Se₃ by over half."], "caution": "Some of these results are doubtful; see the notes after them.", "structure": {"cell": {"a": 8.365, "b": 5.001, "c": 6.403}, "sites": [["Ba", "4c", 0.1857, 0.25, 0.1401], ["Au", "4c", 0.038, 0.25, 0.6378]], "relaxed_in": "r²SCAN", "starting_structure": "a measured one from the Crystallography Open Database"}, "values": {"sites": {"Ba": {"Vzz_1e21_V_per_m2": 5.73, "asymmetry": 0.92, "isotope": "137Ba", "quadrupole_coupling_size_MHz": 32.7, "highest_NQR_line_MHz": 18.5}, "Au": {"Vzz_1e21_V_per_m2": 11.4, "asymmetry": 0.77, "Vzz_axis": "at 87° to its shortest bond (to Au)", "isotope": "197Au", "quadrupole_coupling_size_MHz": 151, "highest_NQR_line_MHz": 82.7}}}, "ground_state": {"method": "r²SCAN", "program": "dft", "energy_above_hull_meV_per_atom": 0, "magnetic_order": "none"}, "notes_on_the_results": {"notes": ["By Löwdin's projections in the DFT code, Au's d orbitals hold 9.72 electrons, and dxy + dx²−y² − (dxz + dyz)/2 − dz² is 0.00, with z along the axis of Vzz. These counts move charge from anions to cations, so they compare only between sites with like neighbours, and to about 0.03 electron. A positive imbalance makes Vzz more positive, but uneven p orbitals, which aren't counted, often outweigh it.", "The gradient at Au is less sure than the known error says. Those of linear gold(I) were 11 to 38% too small, and those of square-planar gold(III) up to 1.9 mm/s off, most of all where the measured one is near zero.", "At Ba, a coarser mesh of k-points may change the gradient by up to a quarter, or by 0.04 × 10²¹ V/m² where it is small.", "Where the asymmetry is near 1, Vzz's sign and axis say little."]}, "run_times": {"this_property": ["r²SCAN single point with electric field gradients (8 atoms, 1,512 k-points): 2.8 min on 4 vCPUs (Intel Xeon).", "r²SCAN single point with electric field gradients on a coarser k-mesh as a check (8 atoms, 756 k-points): 70 s on 4 vCPUs (Intel Xeon).", "r²SCAN single point (8 atoms, 336 k-points): 15 s on 4 vCPUs (AMD EPYC).", "Together these used 17 vCPU-minutes."]}}